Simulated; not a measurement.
{"formula": "TaNbMn2", "space_group": "P4/mmm", "property": "surface energy and work function", "of": {"face": "(1 0 0)", "termination": "half a plane of Mn, with TaNb at 1.52 Å beneath it as cut"}, "method": {"name": "r²SCAN on a slab", "program": "dft", "known_error": "In our r²SCAN tests, work functions were 0.2 eV too low on average and up to 0.7 (37 faces of 16 crystals), and five elements' mean surface energies within 21% of measurement; compounds' are untested."}, "notes": ["The slab has no spin, so any moment that Mn would take up at the face is left out.", "The surface stress is rough: in our test on one face of a metal, it went from 0.8 to 1.9 N/m with the mesh and the thickness.", "The cut leaves half of one plane on each side, and a face that ends in a whole plane can have very different values.", "The slab is bare and stoichiometric. A learned potential (PET-OMat) chose its cut and starting positions, from which r²SCAN relaxed it. A reconstruction may have been missed, and no other thickness was tried.", "The values leave out spin–orbit coupling."], "structure": {"cell": {"a": 3.047, "c": 6.098}, "sites": [["Ta", "1a", 0, 0, 0], ["Nb", "1b", 0, 0, 0.5], ["Mn", "2h", 0.5, 0.5, 0.2495]], "relaxed_in": "r²SCAN", "starting_structure": "a calculated one from the Alexandria database", "slab": {"atoms": 40, "thickness_A": 15.2, "surface_cell": {"a": 3.05, "b": 12.2, "gamma": 90.0}}}, "values": {"surface_energy_J_per_m2": 3.62, "work_function_eV": 3.88, "tensile_surface_stress_averaged_over_directions_N_per_m": 2.4, "outer_atoms_move_out_from_slab_middle_A": {"Mn": -0.27}}, "ground_state": {"method": "r²SCAN", "program": "dft", "energy_above_hull_meV_per_atom": 25, "magnetic_order": "none"}, "notes_on_the_results": {"notes": ["The cut breaks 21.5 Nb–Mn (2.64 Å), 21.5 Ta–Mn (2.64 Å), 16.1 Mn–Mn (3.04 to 3.05 Å), 5.4 Nb–Nb (3.05 Å) and 5.4 Ta–Ta (3.05 Å) bonds per nm², for the two new faces together.", "Another cut of this face gives 3.76 J/m², as the mean of its two sides."]}, "run_times": {"this_property": ["The learned potential PET-OMat, first guess at the structure, which DFT may not use (4 atoms): 11 s on 4 vCPUs (AMD EPYC).", "The learned potential PET-OMat, screening and relaxations of candidate slabs, 3 runs (at most 112 atoms): from 29 s (1 face) to 1.8 min (14 faces) on 16 vCPUs (AMD EPYC), summing to 2.8 min.", "r²SCAN relaxation in a fixed cell, 4 runs (cell with vacuum): from 26 s (40 atoms, 36 k-points, 7 steps) to 1.7 min (20 atoms, 72 k-points, 6 steps) on 16 vCPUs, summing to 3.9 min.", "r²SCAN single point, 3 runs (cell with vacuum): from 23 s (20 atoms, 162 k-points) to 2.1 min (28 atoms, 126 k-points) on 16 vCPUs, summing to 3.5 min.", "r²SCAN single point, 5 runs: from 23 s (4 atoms, 3,564 k-points) to 78 s (12 atoms, 324 k-points, cell with vacuum) on 4 vCPUs (Intel Xeon), summing to 4.3 min.", "Together these used 3.0 vCPU-hours.", "These runs were for 4 cuts of its faces together."]}}